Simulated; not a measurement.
{"formula": "SnO2", "space_group": "P4_2/mnm", "property": "the elastic constants, and the bulk, shear and Young's moduli", "method": {"name": "small strains, starting from the crystal as relaxed in r²SCAN", "program": "VASP 6.6.1", "run_in": "r²SCAN", "as_run": ["VASP strained the relaxed crystal, in r²SCAN."], "in_general": "The cell is strained slightly along each independent direction, its atoms are relaxed, and the elastic constants are read from the stresses, in the ground state's own method and magnetic order. The moduli are Hill's means for a dense polycrystal at 0 K. They say how a perfect crystal gives at first, and nothing of when it yields or breaks. Our DFT code, VASP or ABINIT gives the forces and stresses, and our own scripts fit the constants to them. Outside our DFT code they also relax the atoms, and they correct VASP's stress for its cutoff."}, "notes": ["VASP strained the relaxed crystal, in r²SCAN."], "values": {"bulk_modulus_in_GPa": 206, "shear_modulus_in_GPa": 98, "Young's_modulus_in_GPa": 254}, "structure": {"cell": {"a": 4.763, "c": 3.201}, "sites": [["Sn", "2a", 0, 0, 0], ["O", "4f", 0.3059, 0.3059, 0]], "relaxed_in": "r²SCAN", "starting_structure": "a measured one from the Crystallography Open Database"}, "notes_on_the_results": {"notes": ["Elastic constants in GPa (atoms relaxed under strains of about 1%, x along a and y in the plane of a and b): C₁₁ = 253, C₁₂ = 173, C₁₃ = 151, C₃₃ = 437, C₄₄ = 99.6, C₆₆ = 204.", "A polycrystal, by Hill's mean: bulk modulus 206 GPa, shear modulus 98.2 GPa, Young's modulus 254 GPa, Poisson's ratio 0.29."]}, "run_times": {"this_calculation": ["The learned potential PET-OMat, finite-difference Hessian to precondition DFT's relaxation, 4 runs (6 atoms): 11 s each on 4 vCPUs (AMD EPYC), summing to 44 s.", "VASP, r²SCAN relaxation in a fixed cell for the elastic constants, 2 runs (6 atoms, 250 k-points): 2.2 min (4 steps) and 2.4 min (5 steps) on 16 vCPUs (AMD EPYC).", "VASP, r²SCAN relaxation in a fixed cell for the elastic constants, 2 runs (6 atoms, 250 k-points, 2 steps): 1.9 to 2.0 min each on 4 vCPUs (AMD EPYC).", "Together these used 92 vCPU-minutes."]}}